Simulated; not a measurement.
{"material": "amorphous Ge₆₀Ta₄₀ oxide", "family": "optical oxide films and glasses", "design": {"base": "Ge", "second": "Ta", "second_percent": 40, "third": null, "third_percent": 0, "fourth": null, "fourth_percent": 0}, "nominal_atomic_percent": {"Ge": 18.75, "O": 68.75, "Ta": 12.5}, "method": "The learned potential PET-MAD-S 1.6 cooled 6 melts of about 96 atoms (starting temperature 3800 to 4400 K) at 85 to 97 K/ps, with its pressure corrected to DFT's, to 45% of their starting temperature, and then to 300 K in a few ps. r²SCAN+rVV10 then relaxed each glass's atoms and volume at 0 K. Springs kept the hot anions from pairing. So fast a quench leaves more disorder than a real glass has, and the composition may really crystallise or unmix. VASP then calculated the cells in r²SCAN+rVV10 at one k-point, without spin. A cell counts as relaxed if no force is over 0.15 eV/Å. A learned potential proposes how the ions follow a strain or a field, and directions in which it slides are pinned. That can leave one cell's modulus a fifth too high. The moduli are Voigt's averages, an upper bound. Neighbours are counted within 1.32 times the cation's usual distance to its three nearest anions, and their means are over the cations. The mean bond length averages each kind of bond's median. The formation energy is from the elements' crystals and molecules, whose runs had their own cutoff and k-meshes, with no correction. The electrons' responses are plain r²SCAN's. The spectrum is of independent electrons on a finer mesh, with the empty bands raised by HSE06's shift. Tauc's line is fitted where α is 30,000 to 200,000 per cm, and no gap is given where it ends well below the cells' lowest transitions. The index is at 633 nm, from ε∞ in a finite field, with that spectrum's dispersion.", "check_against_measurements": {"summary": "Against measurements on dense films and bulk glasses of oxides and oxynitrides, this method's mean error, and its root-mean-square error in a change, were: density 1% low and 5% (45 cases); Young's modulus 18% low and 21% (29 cases); index 1% high and 3% (34 cases); dielectric constant κ 3% low and 37% (76 cases); Tauc gap 13% low and 23% (31 cases, and 1 with no value). Over amorphous materials of all sorts, they were 1% high and 2% for 50 bond lengths, and 1% high and 13% for 53 coordination numbers. No formation energy or thermal conductivity was compared.", "properties": {"density": {"bar": "met", "least_change_taken_as_resolved": "12%"}, "Young's modulus": {"bar": "missed, with an error in a change of 21% (23% among films), against a bar of 11% and 64% for predicting no change", "least_change_taken_as_resolved": "26%"}, "refractive index": {"bar": "missed, with an error in a change of 4.1% among films, against a bar of 3.5% and 19% for predicting no change", "least_change_taken_as_resolved": "7%"}, "dielectric constant κ": {"bar": "missed, with an error in a change of 37% (45% among films), against a bar of 15% and 90% for predicting no change", "least_change_taken_as_resolved": "57%"}, "Tauc gap": {"bar": "missed, with an error in a change of 23%, against a bar of 9% and 39% for predicting no change", "least_change_taken_as_resolved": "26%"}, "mean bond length": {"bar": "missed, with an error in a change of 2.7% among films, against a bar of 2% and 22% for predicting no change", "least_change_taken_as_resolved": "4%"}, "mean coordination number": {"bar": "missed, with an error in a change of 13% (15% among films), against a bar of 10% and 69% for predicting no change", "least_change_taken_as_resolved": "17%"}}}, "density_g_per_cm3": {"mean": 5.355, "standard_error": 0.091, "cells": 6}, "youngs_modulus_gpa": {"mean": 70.483, "standard_error": 4.078, "cells": 6}, "refractive_index": {"mean": 1.842, "standard_error": 0.024, "cells": 4}, "static_dielectric_constant": {"mean": 9.714, "standard_error": 0.701, "cells": 4}, "tauc_gap_ev": {"mean": 5.068, "standard_error": 0.082, "cells": 4}, "mean_coordination": {"mean": 4.768, "standard_error": 0.04, "cells": 6}, "mean_bond_length_angstrom": {"mean": 1.849, "standard_error": 0.002, "cells": 6}, "formation_energy_ev_per_atom": {"mean": -2.268, "standard_error": 0.009, "cells": 6}, "reuss_lower_bound_on_youngs_modulus_gpa": 64.156, "neighbours": {"Ge": {"O": {"number": 4.174, "median_distance_angstrom": 1.759}}, "O": {"Ge": {"number": 1.143, "median_distance_angstrom": 1.759}, "Ta": {"number": 1.025, "median_distance_angstrom": 1.949}}, "Ta": {"O": {"number": 5.667, "median_distance_angstrom": 1.949}}}, "spectrum": {"note": "Near and below the gap it includes the defect states that so fast a quench leaves.", "photon_energy_ev": [4.1, 4.6, 5.1, 5.6, 6.1, 6.6, 7.1, 7.6, 8.1], "epsilon_2": [0.0, 0.0, 0.05, 0.464, 1.66, 2.968, 3.764, 3.573, 3.233]}, "notes_on_the_results": {"remarks": ["HSE06's highest filled and lowest empty levels at Γ, which may be a defect's, lie 4.82, 4.68, 5.33, 5.02 eV apart in the cells. It puts the six levels on each side of the gap 1.15 eV further apart, on average, than r²SCAN does.", "Tauc's line is fitted to the cells' mean r²SCAN spectrum of independent electrons, raised by that much, where α is 30,000 to 200,000 cm⁻¹. α first reaches 10,000 cm⁻¹ at 5.25 eV and 100,000 cm⁻¹ at 5.80 eV.", "The cells' own indices are 1.900, 1.785, 1.835, 1.847, and those cells' mean density is 5.344 g/cm³."]}, "run_times": ["melt and quench on the learned potential PET-MAD-S 1.6 (with VASP's single points, to correct its pressure), 6 runs (96 to 99 atoms): 6,059 to 8,557 s each on 4 vCPUs (AMD EPYC, Intel Xeon).", "r²SCAN+rVV10 relaxation in VASP, 6 runs (96 to 99 atoms): 685 to 2,013 s each on 16 vCPUs (AMD EPYC, Intel Xeon).", "r²SCAN response to a field in VASP, 4 runs (96 to 99 atoms): 2,676 to 3,212 s each on 16 vCPUs (AMD EPYC).", "r²SCAN+rVV10 force constants in VASP, 4 runs (96 to 99 atoms): 918 to 1,197 s each on 16 vCPUs (AMD EPYC, Intel Xeon).", "r²SCAN+rVV10 elastic constants in VASP, 6 runs (96 to 99 atoms): 1,663 to 2,878 s each on 16 vCPUs (AMD EPYC, Intel Xeon).", "HSE06 levels in VASP, 4 runs (96 to 99 atoms): 217 to 373 s each on 16 vCPUs (AMD EPYC).", "r²SCAN optical spectrum in VASP, 4 runs (96 to 99 atoms): 687 to 1,211 s each on 16 vCPUs (AMD EPYC).", "r²SCAN response to a field in VASP (again, by damped steps, as the Born charges had missed their sum rule) (96 atoms): 3,639 s on 16 vCPUs (AMD EPYC)."]}